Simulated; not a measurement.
{"formula": "La2Cu2O5", "space_group": "Cc", "property": "orbital make-up of the electronic states", "method": {"name": "r²SCAN+U (U = 3 eV on Cu), with Löwdin's projections of the states", "program": "our DFT code", "known_error": "In our tests on eleven compounds of Cr to Ni, VASP's U, which acts on other orbitals than our DFT code's, gave the d states 1 to 9 points more of the valence edge, in one made the lowest empty state another band's, and moved the d states' centre up by up to 0.4 eV and the anion's p down by up to 0.6 in the five where those were compared, while another choice of orbitals often changes a share by 10 to 60% of itself."}, "notes": ["Our DFT code projects the states on free atoms' orbitals, made orthogonal by Löwdin's method, and our own script averages over energy, so counts and shares are approximate.", "A shell's centre is the mean energy of the middle 80% of its filled states, over all its element's atoms, and its marks are the means around their 10% and 90% points. Its count includes its share of the bonds, so a formally empty shell has one too.", "What a shell has below the lowest energy that is counted, as in the 2s bands of N, O and F, is left out, so its count can be short.", "Energies are from the valence-band top, and states are counted down to −12 eV. A shell may have gaps between its marks, so its centre is a mean and needn't be a level. Weight in a distant band can pull a mark far out, and the centre too.", "The U lowers the filled states of the shell that it acts on and raises the empty ones, so these figures depend on its size.", "The shares of the highest filled and the lowest empty state are means over any states that are degenerate with them. Those within 0.3 eV can differ, since a flatter band nearby can outweigh that state.", "The rest of the states lies in shells that aren't named, such as most elements' outer s, or in no orbital, as between the atoms. Most metals' empty p shells aren't projected on, so their neighbours' counts and shares take in part of that weight.", "The d shell of La is wide enough to take in part of the neighbours' states, so its weight in the filled states can be too high.", "The f shell of La is empty in the free atom, so its count is mixed in from other states, and its weight in the filled states depends much on the projection.", "r²SCAN puts the empty f levels of La too low, so their share of the lowest empty states can be too high.", "The remaining notes are on the crystal's structure and ground state.", "In our tests on ten oxides and oxychlorides of divalent Cu, the gap in r²SCAN with a U missed measured ones by 0.4 eV on average, and was from 1.0 too narrow to 0.4 too wide.", "r²SCAN+U can choose the wrong magnetic order, or give one to a crystal that really has none.", "With a U, an order of the d orbitals can distort a crystal far more than it really does."], "caution": "The crystal's structure or ground state is in some doubt; see the notes after the results.", "structure": {"cell": {"a": 17.548, "b": 5.352, "c": 5.332, "beta": 107.51}, "sites": [["La", "4a", 0, 0.2456, 0], ["La", "4a", 0.2249, 0.2533, 0.2355], ["Cu", "4a", 0.1126, 0.2503, 0.6165], ["Cu", "4a", 0.3627, 0.2112, 0.8295], ["O", "4a", 0.1074, 0.4655, 0.3268], ["O", "4a", 0.1182, 0.0311, 0.9031], ["O", "4a", 0.2533, 0.2741, 0.7628], ["O", "4a", 0.3628, 0.1749, 0.4472], ["O", "4a", 0.4719, 0.2769, 0.9874]], "relaxed_in": "r²SCAN+U (U = 3 eV on Cu)", "starting_structure": "a calculated one from the Materials Project"}, "values": {"filled_shells": {"La 5d": {"electrons_per_atom": 1.2, "centre_eV": -3.17, "lower_mark_eV": -5.1, "upper_mark_eV": -1.4}, "La 4f": {"electrons_per_atom": 0.2, "centre_eV": -2.19, "lower_mark_eV": -4.5, "upper_mark_eV": -0.9}, "Cu 3d": {"electrons_per_atom": 9.2, "centre_eV": -3.58, "lower_mark_eV": -5.4, "upper_mark_eV": -1.2}, "O 2p": {"electrons_per_atom": 5.0, "centre_eV": -2.7, "lower_mark_eV": -5.1, "upper_mark_eV": -0.9}}, "shares_within_0.3_eV_of_the_valence_band_top_percent": {"O 2p": 61, "Cu 3d": 32, "La 5d": 1, "La 4f": 1, "the rest": 5}, "shares_within_0.3_eV_of_the_conduction_band_bottom_percent": {"Cu 3d": 56, "O 2p": 27, "La 5d": 3, "La 4f": 3, "the rest": 11}, "shares_of_the_highest_filled_state_percent": {"O 2p": 59, "Cu 3d": 33, "La 4f": 1, "La 5d": 1, "the rest": 6}, "shares_of_the_lowest_empty_state_percent": {"Cu 3d": 56, "O 2p": 24, "La 5d": 4, "La 4f": 3, "the rest": 13}}, "ground_state": {"method": "r²SCAN+U", "program": "our DFT code", "energy_above_hull_meV_per_atom": 72, "magnetic_order": "antiferromagnetic"}, "notes_on_the_results": {"notes": ["The remaining notes are on the crystal's structure and ground state.", "The crystal's relaxation began in space group Ima2 with 18 atoms in the primitive cell, and didn't keep that symmetry.", "Another structure of this formula, a measured one (COD 2005541) in space group Pbam, lies 54 meV per atom below the crystal.", "The pattern of the opposed spins is in doubt, since the order that was lowest in rougher runs seems to lack a change of structure by which the ground state gained.", "The electrons with a U may settle in several states, and this is the lowest that a search found in this cell."]}, "run_times": {"this_property": ["Our DFT code, r²SCAN+U single point with density of states (18 atoms, 6×6×6 k-mesh, 11×11×11 k-mesh for the density of states, spin-polarised): 8.0 min on 16 vCPUs (AMD EPYC)."]}}